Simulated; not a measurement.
{"formula": "Ca2Cu3P4", "space_group": "Ibam", "property": "electric field gradients and quadrupole couplings", "method": {"name": "r²SCAN", "program": "dft", "known_error": "In our tests on 74 crystals, 83 quadrupole couplings of various elements lay typically 10% from the measured ones, and within 25% four times in five, though small ones can be far off."}, "notes": ["The gradients are for atoms at rest. Vzz is the tensor's principal value of largest size. A coupling is the size of eQVzz/h, for the isotope's tabulated quadrupole moment Q (Stone, IAEA, INDC(NDS)-0833, 2021). A site's number counts its element's sites in the structure's order."], "caution": "Some of these results are doubtful; see the notes after them.", "structure": {"cell": {"a": 5.621, "b": 11.235, "c": 9.511}, "sites": [["Ca", "8j", 0.239, 0.3784, 0], ["Cu", "4a", 0, 0, 0.25], ["Cu", "8g", 0, 0.2504, 0.25], ["P", "16k", 0.2505, 0.3754, 0.3821]], "relaxed_in": "r²SCAN", "starting_structure": "a calculated one from the Open Quantum Materials Database"}, "values": {"sites": {"Ca": {"Vzz_1e21_V_per_m2": -0.22, "asymmetry": 0.74, "isotope": "43Ca", "quadrupole_coupling_size_MHz": 0.215, "highest_NQR_line_MHz": 0.043}, "Cu1": {"Vzz_1e21_V_per_m2": -0.34, "asymmetry": 0.98, "isotope": "63Cu", "quadrupole_coupling_size_MHz": 1.82, "highest_NQR_line_MHz": 1.05}, "Cu2": {"Vzz_1e21_V_per_m2": -0.54, "asymmetry": 0.02, "Vzz_axis": "at 55° to its shortest bond (to P)", "isotope": "63Cu", "quadrupole_coupling_size_MHz": 2.87, "highest_NQR_line_MHz": 1.44}, "P": {"Vzz_1e21_V_per_m2": 8.13, "asymmetry": 0.22}}}, "ground_state": {"method": "r²SCAN", "program": "dft", "energy_above_hull_meV_per_atom": 0, "magnetic_order": "none"}, "notes_on_the_results": {"notes": ["At Cu1, a coarser mesh of k-points changes the gradient by 11%.", "By Löwdin's projections, Cu1's d orbitals hold 9.71 electrons, and dxy + dx²−y² − (dxz + dyz)/2 − dz² is +0.01, with z along the axis of Vzz; Cu2's d orbitals hold 9.71 electrons, and dxy + dx²−y² − (dxz + dyz)/2 − dz² is +0.01, with z along the axis of Vzz. These counts move charge from anions to cations, so they compare only between sites with like neighbours, and to about 0.03 electron. A positive imbalance makes Vzz more positive, but uneven p orbitals, which aren't counted, often outweigh it.", "At Ca and P, a coarser mesh of k-points may change the gradient by up to a quarter, or by 0.04 × 10²¹ V/m² where it is small.", "Where the asymmetry is near 1, Vzz's sign and axis say little."]}, "run_times": {"this_property": ["r²SCAN single point with electric field gradients, 2 runs (18 atoms): 14 s (360 k-points) and 23 s (720 k-points) on 16 vCPUs (AMD EPYC).", "r²SCAN single point (18 atoms, 360 k-points): 24 s on 16 vCPUs (AMD EPYC).", "Together these used 16 vCPU-minutes."]}}